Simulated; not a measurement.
{"material": "amorphous Ti₀.₆Zr₀.₄O₂ on 4H-SiC", "family": "amorphous insulators on GaN and silicon carbide", "design": {"channel": "4H-SiC", "host": "Ti", "guest": "Zr", "share": 0.4, "nitrogen": 0}, "what": "one periodic stack of amorphous Ti₀.₆Zr₀.₄O₂ and 4H-SiC(0001), with two interfaces", "formula": "Ti19Zr13C120H24O76Si120", "method": "Quenched from the melt with the learned potential PET-MAD, and partly relaxed in r²SCAN with the channel's inner planes held. The barriers use this stack's line-up, HSE06 edges for the channel, and dielectric-dependent PBE0 edges for the vibrating glass. The channel is two mirrored halves, whose backs are capped with hydrogen and face each other across a gap.", "check_against_measurements": {"summary": "Barriers for holes were compared with 18 photoemission values from three groups, mostly of simple oxides on GaN. A change of insulator within one group's values was 0.63 eV off, against 1.03 eV for predicting no change, but among the metal oxides alone it was hardly better than predicting no change. Barriers for electrons failed the same check (1.6 eV off, no better than no change), and oxynitrides, the interface's own dipole and the other properties are unchecked.", "properties": {"barrier for holes": {"bar": "missed, with an error in a change of 0.63 eV, where 0.5 was allowed and predicting no change gives 1.03", "least_change_taken_as_resolved": "0.65 eV"}}, "failed": {"barrier for electrons": "an error in a change of 1.63 eV, against a bar of 0.50 and 1.60 for predicting no change"}}, "known_limit": "Against 12 measured cases on GaN and SiC, ten of this method's conduction edges were within about 0.8 eV, as often high as low. MgO's was about 3 eV too low, and that of an oxide of Al and Ti 1.5 eV too high. So a change in the barrier for electrons between insulators was no better than predicting none.", "caveats": ["By our own rule, a cell is partly crystallised if its cations' strongest Bragg peak is over half a perfect crystal's. Glassy ones have 0.15 to 0.4 of it, and some lie between.", "The hybrid's gaps of these glasses can miss those of real films by about 2 eV either way. Silica's is 9.9 eV against a measured 8.9 (Afanas'ev and Stesmans, 2000), and MgO's barriers on GaN are 2.3 eV for holes and 0.1 for electrons, against a measured 1.2 and 2.8 (Supardan and colleagues, 2019)."], "quench_ps": 13.8, "partly_crystallised": false, "strongest_bragg_peak_of_the_cations": 0.433, "barriers_ev": {"electrons": -0.529, "holes": 2.364}, "r2scan_gap_at_one_k_point_ev": 1.559, "largest_force_left_ev_angstrom": 0.071, "structure_from_learned_potential": {"lattice_angstrom": [[9.228, 5.328, 0.0], [-9.228, 5.328, 0.0], [0.0, 0.0, 43.108]], "sites_fractional": [["Si", 0.0019, 0.4991, 0.6373], ["Si", 0.1641, 0.8299, 0.6352], ["Si", 0.9972, 0.9982, 0.6345], ["Si", 0.1661, 0.332, 0.633], ["Si", 0.3347, 0.6626, 0.6366], ["Si", 0.3262, 0.1633, 0.6362], ["Si", 0.5002, 0.4997, 0.6357], ["Si", 0.6638, 0.8314, 0.636], ["Si", 0.4978, 0.0012, 0.6357], ["Si", 0.6619, 0.3318, 0.6377], ["Si", 0.8351, 0.6641, 0.6371], ["Si", 0.8319, 0.1652, 0.6352], ["C", 0.1681, 0.6644, 0.6216], ["C", 0.331, 0.9993, 0.6216], ["C", 0.1643, 0.1639, 0.62], ["C", 0.3352, 0.4994, 0.6203], ["C", 0.4981, 0.8331, 0.6217], ["C", 0.4959, 0.3305, 0.622], ["C", 0.6684, 0.6665, 0.6219], ["C", 0.8299, 0.9974, 0.6209], ["C", 0.6648, 0.1675, 0.6216], ["C", 0.8321, 0.4965, 0.6225], ["C", 0.9977, 0.8306, 0.621], ["C", 0.9979, 0.3325, 0.6209], ["Si", 0.167, 0.666, 0.5778], ["Si", 0.333, 1.0, 0.5775], ["Si", 0.1666, 0.1661, 0.5768], ["Si", 0.3341, 0.5003, 0.577], ["Si", 0.4994, 0.8333, 0.5776], ["Si", 0.4991, 0.3328, 0.5778], ["Si", 0.6673, 0.6668, 0.5777], ["Si", 0.8324, 0.9993, 0.5773], ["Si", 0.6664, 0.1673, 0.5776], ["Si", 0.8331, 0.4991, 0.5782], ["Si", 0.9991, 0.8323, 0.5774], ["Si", 0.9992, 0.3335, 0.5773], ["C", 0.1667, 0.5, 0.5628], ["C", 0.3333, 0.8333, 0.5628], ["C", 0.1667, 1.0, 0.5628], ["C", 0.3333, 0.3333, 0.5628], ["C", 0.5, 0.6667, 0.5628], ["C", 0.5, 0.1667, 0.5628], ["C", 0.6667, 0.5, 0.5628], ["C", 0.8333, 0.8333, 0.5628], ["C", 0.6667, 1.0, 0.5628], ["C", 0.8333, 0.3333, 0.5628], ["C", 0.0, 0.6667, 0.5628], ["C", 0.0, 0.1667, 0.5628], ["Si", 0.1667, 0.5, 0.5189], ["Si", 0.3333, 0.8333, 0.5189], ["Si", 0.1667, 1.0, 0.5189], ["Si", 0.3333, 0.3333, 0.5189], ["Si", 0.5, 0.6667, 0.5189], ["Si", 0.5, 0.1667, 0.5189], ["Si", 0.6667, 0.5, 0.5189], ["Si", 0.8333, 0.8333, 0.5189], ["Si", 0.6667, 1.0, 0.5189], ["Si", 0.8333, 0.3333, 0.5189], ["Si", 0.0, 0.6667, 0.5189], ["Si", 0.0, 0.1667, 0.5189], ["C", 0.1667, 0.6667, 0.5043], ["C", 0.3333, 0.0, 0.5043], ["C", 0.1667, 0.1667, 0.5043], ["C", 0.3333, 0.5, 0.5043], ["C", 0.5, 0.8333, 0.5043], ["C", 0.5, 0.3333, 0.5043], ["C", 0.6667, 0.6667, 0.5043], ["C", 0.8333, 0.0, 0.5043], ["C", 0.6667, 0.1667, 0.5043], ["C", 0.8333, 0.5, 0.5043], ["C", 0.0, 0.8333, 0.5043], ["C", 0.0, 0.3333, 0.5043], ["Si", 0.1667, 0.6667, 0.4605], ["Si", 0.3333, 0.0, 0.4605], ["Si", 0.1667, 0.1667, 0.4605], ["Si", 0.3333, 0.5, 0.4605], ["Si", 0.5, 0.8333, 0.4605], ["Si", 0.5, 0.3333, 0.4605], ["Si", 0.6667, 0.6667, 0.4605], ["Si", 0.8333, 0.0, 0.4605], ["Si", 0.6667, 0.1667, 0.4605], ["Si", 0.8333, 0.5, 0.4605], ["Si", 0.0, 0.8333, 0.4605], ["Si", 0.0, 0.3333, 0.4605], ["C", 1.0, 0.5, 0.446], ["C", 0.1667, 0.8333, 0.446], ["C", 0.0, 0.0, 0.446], ["C", 0.1667, 0.3333, 0.446], ["C", 0.3333, 0.6667, 0.446], ["C", 0.3333, 0.1667, 0.446], ["C", 0.5, 0.5, 0.446], ["C", 0.6667, 0.8333, 0.446], ["C", 0.5, 1.0, 0.446], ["C", 0.6667, 0.3333, 0.446], ["C", 0.8333, 0.6667, 0.446], ["C", 0.8333, 0.1667, 0.446], ["Si", 1.0, 0.5, 0.4021], ["Si", 0.1667, 0.8333, 0.4021], ["Si", 0.0, 0.0, 0.4021], ["Si", 0.1667, 0.3333, 0.4021], ["Si", 0.3333, 0.6667, 0.4021], ["Si", 0.3333, 0.1667, 0.4021], ["Si", 0.5, 0.5, 0.4021], ["Si", 0.6667, 0.8333, 0.4021], ["Si", 0.5, 1.0, 0.4021], ["Si", 0.6667, 0.3333, 0.4021], ["Si", 0.8333, 0.6667, 0.4021], ["Si", 0.8333, 0.1667, 0.4021], ["C", 0.1667, 0.6667, 0.3874], ["C", 0.3333, 0.0, 0.3874], ["C", 0.1667, 0.1667, 0.3874], ["C", 0.3333, 0.5, 0.3874], ["C", 0.5, 0.8333, 0.3874], ["C", 0.5, 0.3333, 0.3874], ["C", 0.6667, 0.6667, 0.3874], ["C", 0.8333, 0.0, 0.3874], ["C", 0.6667, 0.1667, 0.3874], ["C", 0.8333, 0.5, 0.3874], ["C", 0.0, 0.8333, 0.3874], ["C", 0.0, 0.3333, 0.3874], ["H", 0.1667, 0.6667, 0.3626], ["H", 0.3333, 0.0, 0.3626], ["H", 0.1667, 0.1667, 0.3626], ["H", 0.3333, 0.5, 0.3626], ["H", 0.5, 0.8333, 0.3626], ["H", 0.5, 0.3333, 0.3626], ["H", 0.6667, 0.6667, 0.3626], ["H", 0.8333, 0.0, 0.3626], ["H", 0.6667, 0.1667, 0.3626], ["H", 0.8333, 0.5, 0.3626], ["H", 0.0, 0.8333, 0.3626], ["H", 0.0, 0.3333, 0.3626], ["Si", 0.002, 0.5097, 0.9991], ["Si", 0.1678, 0.8388, 0.0011], ["Si", 0.0046, 0.007, 0.0003], ["Si", 0.169, 0.3426, 0.9993], ["Si", 0.3357, 0.6779, 0.0002], ["Si", 0.3379, 0.177, 0.999], ["Si", 0.5008, 0.509, 0.9996], ["Si", 0.6722, 0.8437, 0.9993], ["Si", 0.505, 0.0072, 0.9983], ["Si", 0.6669, 0.3414, 0.9986], ["Si", 0.8328, 0.6738, 0.9996], ["Si", 0.8376, 0.1744, 0.9997], ["C", 0.168, 0.6718, 0.0152], ["C", 0.3374, 0.0081, 0.0134], ["C", 0.1707, 0.1749, 0.014], ["C", 0.3354, 0.5088, 0.0144], ["C", 0.5043, 0.8411, 0.0141], ["C", 0.5028, 0.3423, 0.0142], ["C", 0.6676, 0.6744, 0.0142], ["C", 0.8366, 0.007, 0.0148], ["C", 0.6693, 0.1749, 0.0133], ["C", 0.8339, 0.5062, 0.0138], ["C", 0.0, 0.838, 0.0147], ["C", 0.0022, 0.3419, 0.0139], ["Si", 0.1667, 0.6669, 0.0585], ["Si", 0.3344, 0.0017, 0.0578], ["Si", 0.1675, 0.1682, 0.058], ["Si", 0.3337, 0.5015, 0.0581], ["Si", 0.5009, 0.8347, 0.0581], ["Si", 0.5006, 0.3348, 0.0581], ["Si", 0.6667, 0.6681, 0.0581], ["Si", 0.8336, 0.0009, 0.0583], ["Si", 0.6669, 0.1682, 0.0577], ["Si", 0.8333, 0.5008, 0.0579], ["Si", 0.9996, 0.8338, 0.0584], ["Si", 0.0004, 0.3349, 0.0579], ["C", 0.1667, 0.5, 0.0729], ["C", 0.3333, 0.8333, 0.0729], ["C", 0.1667, 1.0, 0.0729], ["C", 0.3333, 0.3333, 0.0729], ["C", 0.5, 0.6667, 0.0729], ["C", 0.5, 0.1667, 0.0729], ["C", 0.6667, 0.5, 0.0729], ["C", 0.8333, 0.8333, 0.0729], ["C", 0.6667, 1.0, 0.0729], ["C", 0.8333, 0.3333, 0.0729], ["C", 0.0, 0.6667, 0.0729], ["C", 0.0, 0.1667, 0.0729], ["Si", 0.1667, 0.5, 0.1168], ["Si", 0.3333, 0.8333, 0.1168], ["Si", 0.1667, 1.0, 0.1168], ["Si", 0.3333, 0.3333, 0.1168], ["Si", 0.5, 0.6667, 0.1168], ["Si", 0.5, 0.1667, 0.1168], ["Si", 0.6667, 0.5, 0.1168], ["Si", 0.8333, 0.8333, 0.1168], ["Si", 0.6667, 1.0, 0.1168], ["Si", 0.8333, 0.3333, 0.1168], ["Si", 0.0, 0.6667, 0.1168], ["Si", 0.0, 0.1667, 0.1168], ["C", 0.1667, 0.6667, 0.1314], ["C", 0.3333, 0.0, 0.1314], ["C", 0.1667, 0.1667, 0.1314], ["C", 0.3333, 0.5, 0.1314], ["C", 0.5, 0.8333, 0.1314], ["C", 0.5, 0.3333, 0.1314], ["C", 0.6667, 0.6667, 0.1314], ["C", 0.8333, 0.0, 0.1314], ["C", 0.6667, 0.1667, 0.1314], ["C", 0.8333, 0.5, 0.1314], ["C", 0.0, 0.8333, 0.1314], ["C", 0.0, 0.3333, 0.1314], ["Si", 0.1667, 0.6667, 0.1752], ["Si", 0.3333, 0.0, 0.1752], ["Si", 0.1667, 0.1667, 0.1752], ["Si", 0.3333, 0.5, 0.1752], ["Si", 0.5, 0.8333, 0.1752], ["Si", 0.5, 0.3333, 0.1752], ["Si", 0.6667, 0.6667, 0.1752], ["Si", 0.8333, 0.0, 0.1752], ["Si", 0.6667, 0.1667, 0.1752], ["Si", 0.8333, 0.5, 0.1752], ["Si", 0.0, 0.8333, 0.1752], ["Si", 0.0, 0.3333, 0.1752], ["C", 1.0, 0.5, 0.1897], ["C", 0.1667, 0.8333, 0.1897], ["C", 0.0, 0.0, 0.1897], ["C", 0.1667, 0.3333, 0.1897], ["C", 0.3333, 0.6667, 0.1897], ["C", 0.3333, 0.1667, 0.1897], ["C", 0.5, 0.5, 0.1897], ["C", 0.6667, 0.8333, 0.1897], ["C", 0.5, 1.0, 0.1897], ["C", 0.6667, 0.3333, 0.1897], ["C", 0.8333, 0.6667, 0.1897], ["C", 0.8333, 0.1667, 0.1897], ["Si", 1.0, 0.5, 0.2336], ["Si", 0.1667, 0.8333, 0.2336], ["Si", 0.0, 0.0, 0.2336], ["Si", 0.1667, 0.3333, 0.2336], ["Si", 0.3333, 0.6667, 0.2336], ["Si", 0.3333, 0.1667, 0.2336], ["Si", 0.5, 0.5, 0.2336], ["Si", 0.6667, 0.8333, 0.2336], ["Si", 0.5, 1.0, 0.2336], ["Si", 0.6667, 0.3333, 0.2336], ["Si", 0.8333, 0.6667, 0.2336], ["Si", 0.8333, 0.1667, 0.2336], ["C", 0.1667, 0.6667, 0.2483], ["C", 0.3333, 0.0, 0.2483], ["C", 0.1667, 0.1667, 0.2483], ["C", 0.3333, 0.5, 0.2483], ["C", 0.5, 0.8333, 0.2483], ["C", 0.5, 0.3333, 0.2483], ["C", 0.6667, 0.6667, 0.2483], ["C", 0.8333, 0.0, 0.2483], ["C", 0.6667, 0.1667, 0.2483], ["C", 0.8333, 0.5, 0.2483], ["C", 0.0, 0.8333, 0.2483], ["C", 0.0, 0.3333, 0.2483], ["H", 0.1667, 0.6667, 0.2731], ["H", 0.3333, 0.0, 0.2731], ["H", 0.1667, 0.1667, 0.2731], ["H", 0.3333, 0.5, 0.2731], ["H", 0.5, 0.8333, 0.2731], ["H", 0.5, 0.3333, 0.2731], ["H", 0.6667, 0.6667, 0.2731], ["H", 0.8333, 0.0, 0.2731], ["H", 0.6667, 0.1667, 0.2731], ["H", 0.8333, 0.5, 0.2731], ["H", 0.0, 0.8333, 0.2731], ["H", 0.0, 0.3333, 0.2731], ["Ti", 0.3664, 0.5964, 0.811], ["O", 0.8409, 0.6497, 0.6754], ["O", 0.6546, 0.5212, 0.9147], ["O", 0.1514, 0.8205, 0.6726], ["O", 0.8393, 0.8432, 0.91], ["Ti", 0.4826, 0.6317, 0.704], ["O", 0.0078, 0.707, 0.9117], ["O", 0.1624, 0.8278, 0.9642], ["O", 0.7248, 0.0371, 0.9048], ["Ti", 0.6747, 0.5091, 0.7053], ["O", 0.3377, 0.3631, 0.9073], ["O", 0.4421, 0.4894, 0.7882], ["O", 0.1298, 0.9461, 0.7965], ["O", 0.196, 0.5792, 0.9102], ["Zr", 0.7545, 0.7662, 0.8279], ["O", 0.8538, 0.4316, 0.8898], ["O", 0.5148, 0.8098, 0.7351], ["O", 0.8406, 0.6586, 0.8591], ["O", 0.9442, 0.3596, 0.7292], ["O", 0.3268, 0.9238, 0.7261], ["O", 0.6431, 0.6463, 0.7223], ["O", 0.1597, 0.8477, 0.857], ["O", 0.6385, 0.3312, 0.6758], ["Ti", 0.3258, 0.7671, 0.7478], ["O", 0.77, 0.3553, 0.7782], ["O", 0.8482, 0.1717, 0.9621], ["O", 0.4941, 0.9407, 0.8754], ["O", 0.0186, 0.5077, 0.6753], ["Zr", 0.3496, 0.0347, 0.8759], ["Ti", 0.8185, 0.234, 0.7538], ["Zr", 0.1936, 0.2487, 0.8714], ["Zr", 0.8959, 0.0579, 0.9329], ["O", 0.52, 0.004, 0.9608], ["Ti", 0.0006, 0.8537, 0.8815], ["O", 0.998, 0.1884, 0.896], ["Zr", 0.8373, 0.5108, 0.9306], ["O", 0.4975, 0.5173, 0.961], ["O", 0.3106, 0.1519, 0.675], ["Ti", 0.8779, 0.5701, 0.7756], ["O", 0.0564, 0.9018, 0.7254], ["Ti", 0.4641, 0.4021, 0.8275], ["O", 0.505, 0.016, 0.6742], ["Ti", 0.1956, 0.9479, 0.7581], ["O", 0.5549, 0.772, 0.8023], ["O", 0.7866, 0.0353, 0.7391], ["Ti", 0.829, 0.1179, 0.8649], ["O", 0.0642, 0.7167, 0.7629], ["Ti", 0.6825, 0.6959, 0.9311], ["O", 0.94, 0.9129, 0.8491], ["Ti", 0.017, 0.1256, 0.7986], ["Zr", 0.6109, 0.2191, 0.8097], ["O", 0.4435, 0.0409, 0.8309], ["O", 0.7852, 0.6492, 0.7921], ["O", 0.3413, 0.4813, 0.7268], ["O", 0.4835, 0.2031, 0.9044], ["Ti", 0.3716, 0.3322, 0.7612], ["Zr", 0.4639, 0.1517, 0.7084], ["O", 0.9963, 0.5255, 0.9607], ["Zr", 0.3134, 0.5171, 0.9323], ["O", 0.2671, 0.6107, 0.7799], ["O", 0.9752, 0.5732, 0.8174], ["Ti", 0.8353, 0.4925, 0.8524], ["Zr", 0.5227, 0.8989, 0.9228], ["O", 0.4691, 0.2744, 0.7907], ["O", 0.334, 0.6905, 0.9617], ["O", 0.8204, 0.1509, 0.6729], ["O", 0.199, 0.2353, 0.7815], ["O", 0.3589, 0.2021, 0.9612], ["O", 0.6379, 0.0466, 0.7908], ["Zr", 0.1344, 0.4223, 0.7069], ["O", 0.1848, 0.6351, 0.7214], ["O", 0.3226, 0.882, 0.781], ["O", 0.6639, 0.3545, 0.9597], ["O", 0.157, 0.0425, 0.8906], ["O", 0.0896, 0.2102, 0.722], ["O", 0.8391, 0.9333, 0.7909], ["O", 0.2921, 0.136, 0.7374], ["O", 0.3495, 0.221, 0.8507], ["O", 0.3352, 0.7376, 0.8338], ["Zr", 0.0338, 0.6959, 0.7074], ["O", 0.2932, 0.4261, 0.8388], ["Ti", 0.1703, 0.7222, 0.9313], ["O", 0.35, 0.6446, 0.6743], ["O", 0.1771, 0.3613, 0.9618], ["Zr", 0.1655, 0.7759, 0.8146], ["O", 0.566, 0.5889, 0.8415], ["O", 0.517, 0.5135, 0.6739], ["O", 0.527, 0.3556, 0.7282], ["O", 0.6858, 0.853, 0.9602], ["Ti", 0.5171, 0.9089, 0.8353], ["Ti", 0.481, 0.3255, 0.9315], ["O", 0.6481, 0.8305, 0.6744], ["O", 0.3177, 0.8851, 0.9138], ["O", 0.8145, 0.6677, 0.9613], ["Ti", 0.1274, 0.0876, 0.7043], ["O", 0.6351, 0.1507, 0.7277], ["O", 0.7644, 0.2204, 0.8445], ["O", 0.5192, 0.7023, 0.9148], ["O", 0.7078, 0.938, 0.8463], ["O", 0.168, 0.3334, 0.6701], ["O", 0.8354, 0.5533, 0.7306], ["Ti", 0.6746, 0.9158, 0.7723], ["O", 0.9406, 0.2226, 0.7829], ["Zr", 0.6707, 0.0048, 0.7003], ["O", 0.0138, 0.1782, 0.839], ["O", 0.6446, 0.3885, 0.8376], ["O", 0.009, 0.0128, 0.9628], ["O", 0.0013, 0.0068, 0.672]]}, "structure_after_r2scan": {"lattice_angstrom": [[9.228, 5.328, 0.0], [-9.228, 5.328, 0.0], [0.0, 0.0, 43.108]], "sites_fractional": [["Si", 0.0005, 0.496, 0.6371], ["Si", 0.1628, 0.8269, 0.6355], ["Si", 0.9966, 0.9958, 0.6348], ["Si", 0.1653, 0.3296, 0.633], ["Si", 0.334, 0.6606, 0.6364], ["Si", 0.3256, 0.16, 0.6363], ["Si", 0.499, 0.4962, 0.6354], ["Si", 0.6632, 0.8282, 0.6356], ["Si", 0.4978, 0.9978, 0.6355], ["Si", 0.6606, 0.3282, 0.6377], ["Si", 0.8333, 0.6606, 0.637], ["Si", 0.8315, 0.1625, 0.6352], ["C", 0.167, 0.6622, 0.6218], ["C", 0.3304, 0.9961, 0.6219], ["C", 0.1638, 0.1616, 0.6203], ["C", 0.3342, 0.497, 0.6203], ["C", 0.4977, 0.8307, 0.6216], ["C", 0.4951, 0.3276, 0.6221], ["C", 0.6672, 0.6635, 0.6219], ["C", 0.8298, 0.9951, 0.621], ["C", 0.6646, 0.165, 0.6217], ["C", 0.8309, 0.4938, 0.6226], ["C", 0.9967, 0.8283, 0.6213], ["C", 0.9972, 0.3299, 0.621], ["Si", 0.1669, 0.6656, 0.5778], ["Si", 0.3328, 0.9993, 0.5776], ["Si", 0.1665, 0.1656, 0.5769], ["Si", 0.3339, 0.4999, 0.577], ["Si", 0.4993, 0.8329, 0.5775], ["Si", 0.4988, 0.3321, 0.5777], ["Si", 0.6673, 0.6664, 0.5776], ["Si", 0.8325, 0.9989, 0.5773], ["Si", 0.6664, 0.167, 0.5776], ["Si", 0.8328, 0.4985, 0.5781], ["Si", 0.9988, 0.8319, 0.5775], ["Si", 0.9989, 0.333, 0.5773], ["C", 0.1667, 0.5, 0.5628], ["C", 0.3333, 0.8333, 0.5628], ["C", 0.1667, 1.0, 0.5628], ["C", 0.3333, 0.3333, 0.5628], ["C", 0.5, 0.6667, 0.5628], ["C", 0.5, 0.1667, 0.5628], ["C", 0.6667, 0.5, 0.5628], ["C", 0.8333, 0.8333, 0.5628], ["C", 0.6667, 1.0, 0.5628], ["C", 0.8333, 0.3333, 0.5628], ["C", 0.0, 0.6667, 0.5628], ["C", 0.0, 0.1667, 0.5628], ["Si", 0.1667, 0.5, 0.5189], ["Si", 0.3333, 0.8333, 0.5189], ["Si", 0.1667, 1.0, 0.5189], ["Si", 0.3333, 0.3333, 0.5189], ["Si", 0.5, 0.6667, 0.5189], ["Si", 0.5, 0.1667, 0.5189], ["Si", 0.6667, 0.5, 0.5189], ["Si", 0.8333, 0.8333, 0.5189], ["Si", 0.6667, 1.0, 0.5189], ["Si", 0.8333, 0.3333, 0.5189], ["Si", 0.0, 0.6667, 0.5189], ["Si", 0.0, 0.1667, 0.5189], ["C", 0.1667, 0.6667, 0.5043], ["C", 0.3333, 0.0, 0.5043], ["C", 0.1667, 0.1667, 0.5043], ["C", 0.3333, 0.5, 0.5043], ["C", 0.5, 0.8333, 0.5043], ["C", 0.5, 0.3333, 0.5043], ["C", 0.6667, 0.6667, 0.5043], ["C", 0.8333, 0.0, 0.5043], ["C", 0.6667, 0.1667, 0.5043], ["C", 0.8333, 0.5, 0.5043], ["C", 0.0, 0.8333, 0.5043], ["C", 0.0, 0.3333, 0.5043], ["Si", 0.1667, 0.6667, 0.4605], ["Si", 0.3333, 0.0, 0.4605], ["Si", 0.1667, 0.1667, 0.4605], ["Si", 0.3333, 0.5, 0.4605], ["Si", 0.5, 0.8333, 0.4605], ["Si", 0.5, 0.3333, 0.4605], ["Si", 0.6667, 0.6667, 0.4605], ["Si", 0.8333, 0.0, 0.4605], ["Si", 0.6667, 0.1667, 0.4605], ["Si", 0.8333, 0.5, 0.4605], ["Si", 0.0, 0.8333, 0.4605], ["Si", 0.0, 0.3333, 0.4605], ["C", 1.0, 0.5, 0.446], ["C", 0.1667, 0.8333, 0.446], ["C", 0.0, 0.0, 0.446], ["C", 0.1667, 0.3333, 0.446], ["C", 0.3333, 0.6667, 0.446], ["C", 0.3333, 0.1667, 0.446], ["C", 0.5, 0.5, 0.446], ["C", 0.6667, 0.8333, 0.446], ["C", 0.5, 1.0, 0.446], ["C", 0.6667, 0.3333, 0.446], ["C", 0.8333, 0.6667, 0.446], ["C", 0.8333, 0.1667, 0.446], ["Si", 1.0, 0.5, 0.4021], ["Si", 0.1667, 0.8333, 0.4021], ["Si", 0.0, 0.0, 0.4021], ["Si", 0.1667, 0.3333, 0.4021], ["Si", 0.3333, 0.6667, 0.4021], ["Si", 0.3333, 0.1667, 0.4021], ["Si", 0.5, 0.5, 0.4021], ["Si", 0.6667, 0.8333, 0.4021], ["Si", 0.5, 1.0, 0.4021], ["Si", 0.6667, 0.3333, 0.4021], ["Si", 0.8333, 0.6667, 0.4021], ["Si", 0.8333, 0.1667, 0.4021], ["C", 0.1667, 0.6667, 0.3874], ["C", 0.3333, 0.0, 0.3874], ["C", 0.1667, 0.1667, 0.3874], ["C", 0.3333, 0.5, 0.3874], ["C", 0.5, 0.8333, 0.3874], ["C", 0.5, 0.3333, 0.3874], ["C", 0.6667, 0.6667, 0.3874], ["C", 0.8333, 0.0, 0.3874], ["C", 0.6667, 0.1667, 0.3874], ["C", 0.8333, 0.5, 0.3874], ["C", 0.0, 0.8333, 0.3874], ["C", 0.0, 0.3333, 0.3874], ["H", 0.1667, 0.6667, 0.3626], ["H", 0.3333, 0.0, 0.3626], ["H", 0.1667, 0.1667, 0.3626], ["H", 0.3333, 0.5, 0.3626], ["H", 0.5, 0.8333, 0.3626], ["H", 0.5, 0.3333, 0.3626], ["H", 0.6667, 0.6667, 0.3626], ["H", 0.8333, 0.0, 0.3626], ["H", 0.6667, 0.1667, 0.3626], ["H", 0.8333, 0.5, 0.3626], ["H", 0.0, 0.8333, 0.3626], ["H", 0.0, 0.3333, 0.3626], ["Si", 0.0009, 0.5053, 0.9997], ["Si", 0.167, 0.835, 0.0011], ["Si", 0.0042, 0.0032, 0.0008], ["Si", 0.1683, 0.3387, 0.9998], ["Si", 0.3351, 0.6737, 0.0004], ["Si", 0.3367, 0.1728, 0.9996], ["Si", 0.5, 0.5046, 0.9999], ["Si", 0.6712, 0.8394, 0.9997], ["Si", 0.504, 0.0032, 0.9988], ["Si", 0.6657, 0.3365, 0.9992], ["Si", 0.8321, 0.6692, 0.9999], ["Si", 0.8369, 0.1704, 0.9999], ["C", 0.1677, 0.6686, 0.0152], ["C", 0.3363, 0.0043, 0.0134], ["C", 0.1698, 0.1716, 0.0143], ["C", 0.3349, 0.5054, 0.0144], ["C", 0.5035, 0.8374, 0.0142], ["C", 0.5021, 0.3385, 0.0144], ["C", 0.6671, 0.6708, 0.0142], ["C", 0.836, 0.0035, 0.0149], ["C", 0.6688, 0.171, 0.0134], ["C", 0.833, 0.5025, 0.014], ["C", 0.9997, 0.8345, 0.0147], ["C", 0.0013, 0.3382, 0.0141], ["Si", 0.1666, 0.6663, 0.0586], ["Si", 0.3341, 0.0009, 0.0578], ["Si", 0.1674, 0.1676, 0.0582], ["Si", 0.3336, 0.501, 0.0583], ["Si", 0.5007, 0.8339, 0.0582], ["Si", 0.5004, 0.3342, 0.0582], ["Si", 0.6666, 0.6674, 0.0582], ["Si", 0.8334, 0.0003, 0.0584], ["Si", 0.6669, 0.1674, 0.0578], ["Si", 0.833, 0.5001, 0.0581], ["Si", 0.9994, 0.833, 0.0584], ["Si", 0.0002, 0.3343, 0.0581], ["C", 0.1667, 0.5, 0.0729], ["C", 0.3333, 0.8333, 0.0729], ["C", 0.1667, 1.0, 0.0729], ["C", 0.3333, 0.3333, 0.0729], ["C", 0.5, 0.6667, 0.0729], ["C", 0.5, 0.1667, 0.0729], ["C", 0.6667, 0.5, 0.0729], ["C", 0.8333, 0.8333, 0.0729], ["C", 0.6667, 1.0, 0.0729], ["C", 0.8333, 0.3333, 0.0729], ["C", 0.0, 0.6667, 0.0729], ["C", 0.0, 0.1667, 0.0729], ["Si", 0.1667, 0.5, 0.1168], ["Si", 0.3333, 0.8333, 0.1168], ["Si", 0.1667, 1.0, 0.1168], ["Si", 0.3333, 0.3333, 0.1168], ["Si", 0.5, 0.6667, 0.1168], ["Si", 0.5, 0.1667, 0.1168], ["Si", 0.6667, 0.5, 0.1168], ["Si", 0.8333, 0.8333, 0.1168], ["Si", 0.6667, 1.0, 0.1168], ["Si", 0.8333, 0.3333, 0.1168], ["Si", 0.0, 0.6667, 0.1168], ["Si", 0.0, 0.1667, 0.1168], ["C", 0.1667, 0.6667, 0.1314], ["C", 0.3333, 0.0, 0.1314], ["C", 0.1667, 0.1667, 0.1314], ["C", 0.3333, 0.5, 0.1314], ["C", 0.5, 0.8333, 0.1314], ["C", 0.5, 0.3333, 0.1314], ["C", 0.6667, 0.6667, 0.1314], ["C", 0.8333, 0.0, 0.1314], ["C", 0.6667, 0.1667, 0.1314], ["C", 0.8333, 0.5, 0.1314], ["C", 0.0, 0.8333, 0.1314], ["C", 0.0, 0.3333, 0.1314], ["Si", 0.1667, 0.6667, 0.1752], ["Si", 0.3333, 0.0, 0.1752], ["Si", 0.1667, 0.1667, 0.1752], ["Si", 0.3333, 0.5, 0.1752], ["Si", 0.5, 0.8333, 0.1752], ["Si", 0.5, 0.3333, 0.1752], ["Si", 0.6667, 0.6667, 0.1752], ["Si", 0.8333, 0.0, 0.1752], ["Si", 0.6667, 0.1667, 0.1752], ["Si", 0.8333, 0.5, 0.1752], ["Si", 0.0, 0.8333, 0.1752], ["Si", 0.0, 0.3333, 0.1752], ["C", 1.0, 0.5, 0.1897], ["C", 0.1667, 0.8333, 0.1897], ["C", 0.0, 0.0, 0.1897], ["C", 0.1667, 0.3333, 0.1897], ["C", 0.3333, 0.6667, 0.1897], ["C", 0.3333, 0.1667, 0.1897], ["C", 0.5, 0.5, 0.1897], ["C", 0.6667, 0.8333, 0.1897], ["C", 0.5, 1.0, 0.1897], ["C", 0.6667, 0.3333, 0.1897], ["C", 0.8333, 0.6667, 0.1897], ["C", 0.8333, 0.1667, 0.1897], ["Si", 1.0, 0.5, 0.2336], ["Si", 0.1667, 0.8333, 0.2336], ["Si", 0.0, 0.0, 0.2336], ["Si", 0.1667, 0.3333, 0.2336], ["Si", 0.3333, 0.6667, 0.2336], ["Si", 0.3333, 0.1667, 0.2336], ["Si", 0.5, 0.5, 0.2336], ["Si", 0.6667, 0.8333, 0.2336], ["Si", 0.5, 1.0, 0.2336], ["Si", 0.6667, 0.3333, 0.2336], ["Si", 0.8333, 0.6667, 0.2336], ["Si", 0.8333, 0.1667, 0.2336], ["C", 0.1667, 0.6667, 0.2483], ["C", 0.3333, 0.0, 0.2483], ["C", 0.1667, 0.1667, 0.2483], ["C", 0.3333, 0.5, 0.2483], ["C", 0.5, 0.8333, 0.2483], ["C", 0.5, 0.3333, 0.2483], ["C", 0.6667, 0.6667, 0.2483], ["C", 0.8333, 0.0, 0.2483], ["C", 0.6667, 0.1667, 0.2483], ["C", 0.8333, 0.5, 0.2483], ["C", 0.0, 0.8333, 0.2483], ["C", 0.0, 0.3333, 0.2483], ["H", 0.1667, 0.6667, 0.2731], ["H", 0.3333, 0.0, 0.2731], ["H", 0.1667, 0.1667, 0.2731], ["H", 0.3333, 0.5, 0.2731], ["H", 0.5, 0.8333, 0.2731], ["H", 0.5, 0.3333, 0.2731], ["H", 0.6667, 0.6667, 0.2731], ["H", 0.8333, 0.0, 0.2731], ["H", 0.6667, 0.1667, 0.2731], ["H", 0.8333, 0.5, 0.2731], ["H", 0.0, 0.8333, 0.2731], ["H", 0.0, 0.3333, 0.2731], ["Ti", 0.361, 0.5756, 0.8105], ["O", 0.8363, 0.643, 0.6756], ["O", 0.6513, 0.5082, 0.9151], ["O", 0.1483, 0.8155, 0.673], ["O", 0.8373, 0.8296, 0.9105], ["Ti", 0.4805, 0.6264, 0.7029], ["O", 0.0037, 0.6923, 0.912], ["O", 0.1601, 0.8197, 0.9641], ["O", 0.7215, 0.021, 0.9052], ["Ti", 0.6699, 0.5009, 0.705], ["O", 0.3334, 0.3483, 0.9077], ["O", 0.4361, 0.4653, 0.7887], ["O", 0.1267, 0.9231, 0.7973], ["O", 0.1908, 0.5651, 0.9111], ["Zr", 0.7503, 0.7469, 0.8278], ["O", 0.8489, 0.4159, 0.8903], ["O", 0.5143, 0.7988, 0.7346], ["O", 0.8357, 0.643, 0.8599], ["O", 0.9422, 0.3427, 0.7298], ["O", 0.3249, 0.9057, 0.7262], ["O", 0.6406, 0.637, 0.7225], ["O", 0.1567, 0.8291, 0.8576], ["O", 0.6361, 0.3236, 0.6761], ["Ti", 0.3232, 0.7508, 0.7467], ["O", 0.7676, 0.3362, 0.7791], ["O", 0.8476, 0.1656, 0.9622], ["O", 0.4903, 0.9214, 0.8765], ["O", 0.0137, 0.5019, 0.6754], ["Zr", 0.3459, 0.0171, 0.8764], ["Ti", 0.8167, 0.2165, 0.7545], ["Zr", 0.1903, 0.2317, 0.8717], ["Zr", 0.8923, 0.0469, 0.9341], ["O", 0.5187, 0.9982, 0.9612], ["Ti", 0.9966, 0.8376, 0.8818], ["O", 0.9947, 0.1701, 0.8962], ["Zr", 0.8333, 0.4972, 0.9312], ["O", 0.4966, 0.5102, 0.9612], ["O", 0.31, 0.1439, 0.6754], ["Ti", 0.8728, 0.5513, 0.7751], ["O", 0.0549, 0.8885, 0.7262], ["Ti", 0.4616, 0.3838, 0.8282], ["O", 0.5063, 0.0094, 0.6743], ["Ti", 0.1933, 0.9283, 0.7588], ["O", 0.552, 0.75, 0.8021], ["O", 0.7842, 0.0201, 0.7393], ["Ti", 0.8262, 0.0945, 0.8656], ["O", 0.0556, 0.6975, 0.7636], ["Ti", 0.6798, 0.6834, 0.9315], ["O", 0.9347, 0.896, 0.8493], ["Ti", 0.0129, 0.1046, 0.799], ["Zr", 0.6131, 0.1985, 0.8111], ["O", 0.4423, 0.0209, 0.8316], ["O", 0.7803, 0.6281, 0.7929], ["O", 0.339, 0.4854, 0.7258], ["O", 0.4783, 0.1857, 0.9053], ["Ti", 0.3727, 0.3043, 0.7627], ["Zr", 0.4662, 0.1421, 0.7078], ["O", 0.9945, 0.518, 0.9612], ["Zr", 0.3124, 0.5059, 0.9324], ["O", 0.2612, 0.592, 0.7804], ["O", 0.9724, 0.5548, 0.8184], ["Ti", 0.833, 0.4783, 0.8529], ["Zr", 0.5196, 0.8858, 0.9247], ["O", 0.467, 0.2514, 0.7917], ["O", 0.3347, 0.6843, 0.9616], ["O", 0.8212, 0.1478, 0.6732], ["O", 0.1957, 0.2072, 0.7827], ["O", 0.3557, 0.1946, 0.9617], ["O", 0.6359, 0.0266, 0.7906], ["Zr", 0.1323, 0.4122, 0.707], ["O", 0.1744, 0.6205, 0.7218], ["O", 0.3159, 0.8596, 0.7809], ["O", 0.6609, 0.3451, 0.9602], ["O", 0.154, 0.025, 0.8907], ["O", 0.1029, 0.2026, 0.7227], ["O", 0.8343, 0.9135, 0.791], ["O", 0.2947, 0.1162, 0.7381], ["O", 0.3485, 0.2046, 0.8515], ["O", 0.3324, 0.7164, 0.8343], ["Zr", 0.0264, 0.6809, 0.706], ["O", 0.2887, 0.4064, 0.8391], ["Ti", 0.1668, 0.7096, 0.9321], ["O", 0.3503, 0.6449, 0.6741], ["O", 0.1764, 0.355, 0.9622], ["Zr", 0.1613, 0.7541, 0.8152], ["O", 0.5625, 0.568, 0.8422], ["O", 0.5147, 0.5062, 0.6738], ["O", 0.5208, 0.3438, 0.7284], ["O", 0.6836, 0.846, 0.9604], ["Ti", 0.5124, 0.8875, 0.8369], ["Ti", 0.4772, 0.3118, 0.9317], ["O", 0.6489, 0.8253, 0.6742], ["O", 0.3156, 0.8706, 0.9143], ["O", 0.8117, 0.6572, 0.9616], ["Ti", 0.1289, 0.0729, 0.7043], ["O", 0.6329, 0.1377, 0.7284], ["O", 0.7585, 0.1946, 0.8452], ["O", 0.517, 0.6904, 0.9153], ["O", 0.7012, 0.9135, 0.8473], ["O", 0.167, 0.3297, 0.6701], ["O", 0.8287, 0.5373, 0.7305], ["Ti", 0.67, 0.8949, 0.7718], ["O", 0.9391, 0.205, 0.7835], ["Zr", 0.6737, 0.9979, 0.6997], ["O", 0.0109, 0.1587, 0.8393], ["O", 0.6432, 0.3689, 0.8381], ["O", 0.008, 0.0057, 0.9633], ["O", 1.0, 0.0015, 0.6725]]}, "definitions": "The barrier for holes is the channel's valence edge less the insulator's, and that for electrons is the insulator's conduction edge less the channel's. By our own rule, the glass's valence edge passes over one filled level for every 20 anions, which in oxides usually puts it 0.2 to 0.7 eV under the highest, and with nitrogen can put it further. Its conduction edge passes over up to as many empty levels that are spread over fewer than ten atoms.", "run_times": ["r²SCAN and HSE06 on the channel's crystal (8 atoms): 8 s on 16 vCPUs (Intel Xeon).", "melt, quench and vibrations of the glass with PET-MAD, 6 runs (105 atoms): 2,243 to 2,755 s each on 4 vCPUs (AMD EPYC).", "r²SCAN relaxation of the glass in the DFT code, 6 runs (105 atoms): 144 to 437 s each on 16 vCPUs (AMD EPYC, Intel Xeon).", "levels of the glass in the DFT code, once with HSE06 and twice with dielectric-dependent PBE0, 6 runs (105 atoms): 324 to 544 s each on 16 vCPUs (AMD EPYC, Intel Xeon).", "melt and quench of the insulator on the channel with PET-MAD, 10 runs (276 atoms): 504 to 1,427 s each on 16 vCPUs (AMD EPYC, Intel Xeon).", "r²SCAN relaxation of the stack in the DFT code, 10 runs (372 atoms): 204 to 576 s each on 16 vCPUs (Intel Xeon)."]}